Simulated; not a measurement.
{"formula": "Ga2TeS2", "space_group": "Cc", "property": "band gap under pressure", "method": {"name": "r²SCAN+rVV10, from cells of slightly less and more volume with the shape and atoms relaxed, at 0 K", "program": "dft", "known_error": "In our tests of r²SCAN on nine mostly stiff crystals without moments, the gap's dE/d ln V was on average 1.0 eV from the measured one and its dE/dP 7 meV per GPa, though a soft crystal's error per GPa can be many times that."}, "notes": ["The slopes leave out spin–orbit coupling, which can change them.", "The remaining notes are on the crystal's structure and ground state.", "The gap in r²SCAN+rVV10 is typically 20 to 30% too narrow, by our tests."], "caution": "Some of these results are doubtful; see the notes after them.", "structure": {"cell": {"a": 11.48, "b": 6.941, "c": 7.448, "beta": 121.27}, "sites": [["Ga", "4a", 0, 0.0511, 0], ["Ga", "4a", 0.1688, 0.3859, 0.5122], ["Te", "4a", 0.0128, 0.4145, 0.1061], ["S", "4a", 0.2002, 0.095, 0.6541], ["S", "4a", 0.3659, 0.4336, 0.1321]], "relaxed_in": "r²SCAN+rVV10", "starting_structure": "a calculated one from the Open Quantum Materials Database"}, "values": {"gap_slope_with_pressure_meV_per_GPa": null, "gap_slope_with_log_volume_eV": null, "least_direct_gap_slope_with_log_volume_eV": null, "hydrostatic_bulk_modulus_GPa": 31.2}, "ground_state": {"method": "r²SCAN+rVV10", "program": "dft", "energy_above_hull_meV_per_atom": 53, "band_gap_eV": 2.17, "band_gap_with_spin_orbit_eV": 2.12, "magnetic_order": "none"}, "notes_on_the_results": {"notes": ["With 2% less and more volume (steps of 0.02 in ln V), and the shape and atoms relaxed, the pressure changes by +0.66 and −0.59 GPa, which is a bulk modulus of 31.2 GPa. Each 1% of volume changes a by 0.30%, b by 0.57% and c by 0.15%, and the angles too.", "The r²SCAN+rVV10 gap changes by −6 meV when squeezed and by −17 meV when stretched. Those make no single slope. The squeezed side alone gives a dE/d ln V of 0.29 eV and the stretched side −0.85, and neither counts as a result.", "The least direct gap changes by −6 meV when squeezed and by −17 meV when stretched. Those make no single slope. The squeezed side alone gives a dE/d ln V of 0.29 eV and the stretched side −0.85, and neither counts as a result.", "The remaining notes are on the crystal's structure and ground state.", "The crystal lies 53 meV per atom above another structure of this formula, one from the Materials Project in space group I4_1md."]}, "run_times": {"this_property": ["r²SCAN+rVV10 relaxation in a fixed cell, 9 runs (10 atoms, 144 k-points): from 16 s (3 steps) to 28 s (6 steps) on 16 vCPUs (AMD EPYC), summing to 3.1 min.", "r²SCAN+rVV10 single point with band energies, 3 runs (10 atoms, 36 k-points, bands at 51 k-points): 10 s each on 16 vCPUs (AMD EPYC), summing to 30 s.", "Together these used 57 vCPU-minutes."]}}